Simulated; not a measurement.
{"formula": "Fe3Al", "space_group": "Fm-3m", "property": "the elastic constants, and the bulk, shear and Young's moduli", "method": {"name": "small strains, starting from the crystal as relaxed in AM05", "program": "VASP 6.6.1", "run_in": "AM05", "as_run": ["VASP strained the relaxed crystal, in AM05."], "in_general": "The cell is strained slightly along each independent direction, its atoms are relaxed, and the elastic constants are read from the stresses, in the ground state's own method and magnetic order. The moduli are Hill's means for a dense polycrystal at 0 K. They say how a perfect crystal gives at first, and nothing of when it yields or breaks. Our DFT code, VASP or ABINIT gives the forces and stresses, and our own scripts fit the constants to them. Outside our DFT code they also relax the atoms, and they correct VASP's stress for its cutoff."}, "notes": ["VASP strained the relaxed crystal, in AM05."], "caution": "Some of these results are doubtful; see the notes after them.", "structure": {"cell": {"a": 5.658}, "sites": [["Fe", "4a", 0, 0, 0], ["Fe", "8c", 0.25, 0.25, 0.25], ["Al", "4b", 0.5, 0.5, 0.5]], "relaxed_in": "AM05", "starting_structure": "a calculated one from the Materials Project"}, "values": {"bulk_modulus_in_GPa": 195, "shear_modulus_in_GPa": 93, "Young's_modulus_in_GPa": 240}, "notes_on_the_results": {"notes": ["Elastic constants in GPa (atoms relaxed under strains of about 2%): C₁₁ = 248, C₁₂ = 168, C₄₄ = 161.", "A polycrystal, by Hill's mean: bulk modulus 195 GPa, shear modulus 92.7 GPa, Young's modulus 240 GPa, Poisson's ratio 0.29. The crystal is so anisotropic that the mean is only a rough guide, since Reuss's and Voigt's bounds put the shear modulus between 72.7 and 113 GPa."]}, "run_times": {"this_calculation": ["The learned potential PET-OMat, finite-difference Hessian to precondition DFT's relaxation, 3 runs (4 atoms): 1 to 7 s each on 4 vCPUs (Intel Xeon), summing to 14 s.", "VASP, AM05 relaxation in a fixed cell for the elastic constants, 3 runs (4 atoms, 18×18×18 k-mesh, spin-polarised): from 62 s (1 step) to 12 min (3 steps) on 16 vCPUs (Intel Xeon), summing to 22 min.", "Together these used 6.0 vCPU-hours."]}}